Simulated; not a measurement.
{"material": "amorphous Ga₀.₆Si₀.₄O₁.₄₆N₀.₁₆ on GaN", "family": "amorphous insulators on GaN and silicon carbide", "design": {"channel": "GaN", "host": "Ga", "guest": "Si", "share": 0.4, "nitrogen": 0.1}, "what": "one periodic stack of amorphous Ga₀.₆Si₀.₄O₁.₄₆N₀.₁₆ and GaN(0001), with two interfaces", "formula": "Ga150H18N130O79Si20", "method": "Quenched from the melt with the learned potential PET-MAD, and partly relaxed in r²SCAN with the channel's inner planes held. The barriers use this stack's line-up, HSE06 edges for the channel, and dielectric-dependent PBE0 edges for the vibrating glass. The channel is two mirrored halves, whose backs are capped with hydrogen and face each other across a gap.", "check_against_measurements": {"summary": "Barriers for holes were compared with 18 photoemission values from three groups, mostly of simple oxides on GaN. A change of insulator within one group's values was 0.63 eV off, against 1.03 eV for predicting no change, but among the metal oxides alone it was hardly better than predicting no change. Barriers for electrons failed the same check (1.6 eV off, no better than no change), and oxynitrides, the interface's own dipole and the other properties are unchecked.", "properties": {"barrier for holes": {"bar": "missed, with an error in a change of 0.63 eV, where 0.5 was allowed and predicting no change gives 1.03", "least_change_taken_as_resolved": "0.65 eV"}}, "failed": {"barrier for electrons": "an error in a change of 1.63 eV, against a bar of 0.50 and 1.60 for predicting no change"}}, "known_limit": "Against 12 measured cases on GaN and SiC, ten of this method's conduction edges were within about 0.8 eV, as often high as low. MgO's was about 3 eV too low, and that of an oxide of Al and Ti 1.5 eV too high. So a change in the barrier for electrons between insulators was no better than predicting none.", "caveats": ["By our own rule, a cell is partly crystallised if its cations' strongest Bragg peak is over half a perfect crystal's. Glassy ones have 0.15 to 0.4 of it, and some lie between.", "The hybrid's gaps of these glasses can miss those of real films by about 2 eV either way. Silica's is 9.9 eV against a measured 8.9 (Afanas'ev and Stesmans, 2000), and MgO's barriers on GaN are 2.3 eV for holes and 0.1 for electrons, against a measured 1.2 and 2.8 (Supardan and colleagues, 2019)."], "against_photoemission": "This very pair wasn't compared. In the check's Ga₂O₃ on GaN, the insulator's conduction edge over the channel's valence edge is 0.38 eV below one group's measured value, and the barrier for holes is within 0.1 eV of one group's measured value. Nitrogen moves the valence edge, and this design may miss by another amount.", "quench_ps": 13.8, "partly_crystallised": false, "strongest_bragg_peak_of_the_cations": 0.226, "barriers_ev": {"electrons": 1.953, "holes": 0.604}, "r2scan_gap_at_one_k_point_ev": 0.991, "largest_force_left_ev_angstrom": 0.209, "structure_from_learned_potential": {"lattice_angstrom": [[9.567, 5.524, 0.0], [-9.567, 5.524, 0.0], [0.0, 0.0, 47.804]], "sites_fractional": [["Ga", 0.9994, 0.4987, 0.5863], ["Ga", 0.1657, 0.8451, 0.5886], ["Ga", 0.9965, 0.0055, 0.5837], ["Ga", 0.1704, 0.3335, 0.5889], ["Ga", 0.3325, 0.6665, 0.5861], ["Ga", 0.339, 0.1743, 0.5883], ["Ga", 0.5046, 0.5026, 0.5849], ["Ga", 0.6639, 0.8274, 0.5852], ["Ga", 0.491, 0.9908, 0.5877], ["Ga", 0.6674, 0.3327, 0.5834], ["Ga", 0.8357, 0.6697, 0.5868], ["Ga", 0.8309, 0.1638, 0.5858], ["N", 0.1642, 0.673, 0.5753], ["N", 0.3323, 0.005, 0.5743], ["N", 0.17, 0.1684, 0.5739], ["N", 0.335, 0.5002, 0.5739], ["N", 0.4987, 0.8314, 0.5729], ["N", 0.5018, 0.3356, 0.5722], ["N", 0.6694, 0.6648, 0.5715], ["N", 0.8267, 0.9983, 0.5721], ["N", 0.6606, 0.1603, 0.5739], ["N", 0.8354, 0.502, 0.5733], ["N", 0.0002, 0.8372, 0.5729], ["N", 0.0021, 0.3322, 0.5739], ["Ga", 0.1663, 0.6682, 0.5332], ["Ga", 0.3329, 0.0008, 0.5331], ["Ga", 0.1681, 0.1676, 0.5328], ["Ga", 0.3334, 0.4997, 0.5327], ["Ga", 0.5, 0.8334, 0.5323], ["Ga", 0.4994, 0.3333, 0.5318], ["Ga", 0.6673, 0.6663, 0.5317], ["Ga", 0.8319, 0.9995, 0.5317], ["Ga", 0.6653, 0.1647, 0.5325], ["Ga", 0.8341, 0.5012, 0.5323], ["Ga", 0.0003, 0.8333, 0.5324], ["Ga", 0.001, 0.3331, 0.5328], ["N", 0.0, 0.5, 0.5192], ["N", 0.1667, 0.8333, 0.5192], ["N", 0.0, 0.0, 0.5192], ["N", 0.1667, 0.3333, 0.5192], ["N", 0.3333, 0.6667, 0.5192], ["N", 0.3333, 0.1667, 0.5192], ["N", 0.5, 0.5, 0.5192], ["N", 0.6667, 0.8333, 0.5192], ["N", 0.5, 0.0, 0.5192], ["N", 0.6667, 0.3333, 0.5192], ["N", 0.8333, 0.6667, 0.5192], ["N", 0.8333, 0.1667, 0.5192], ["Ga", 0.0, 0.5, 0.4783], ["Ga", 0.1667, 0.8333, 0.4783], ["Ga", 0.0, 0.0, 0.4783], ["Ga", 0.1667, 0.3333, 0.4783], ["Ga", 0.3333, 0.6667, 0.4783], ["Ga", 0.3333, 0.1667, 0.4783], ["Ga", 0.5, 0.5, 0.4783], ["Ga", 0.6667, 0.8333, 0.4783], ["Ga", 0.5, 0.0, 0.4783], ["Ga", 0.6667, 0.3333, 0.4783], ["Ga", 0.8333, 0.6667, 0.4783], ["Ga", 0.8333, 0.1667, 0.4783], ["N", 0.1667, 0.6667, 0.4649], ["N", 0.3333, 1.0, 0.4649], ["N", 0.1667, 0.1667, 0.4649], ["N", 0.3333, 0.5, 0.4649], ["N", 0.5, 0.8333, 0.4649], ["N", 0.5, 0.3333, 0.4649], ["N", 0.6667, 0.6667, 0.4649], ["N", 0.8333, 1.0, 0.4649], ["N", 0.6667, 0.1667, 0.4649], ["N", 0.8333, 0.5, 0.4649], ["N", 0.0, 0.8333, 0.4649], ["N", 1.0, 0.3333, 0.4649], ["Ga", 0.1667, 0.6667, 0.4239], ["Ga", 0.3333, 1.0, 0.4239], ["Ga", 0.1667, 0.1667, 0.4239], ["Ga", 0.3333, 0.5, 0.4239], ["Ga", 0.5, 0.8333, 0.4239], ["Ga", 0.5, 0.3333, 0.4239], ["Ga", 0.6667, 0.6667, 0.4239], ["Ga", 0.8333, 1.0, 0.4239], ["Ga", 0.6667, 0.1667, 0.4239], ["Ga", 0.8333, 0.5, 0.4239], ["Ga", 0.0, 0.8333, 0.4239], ["Ga", 1.0, 0.3333, 0.4239], ["N", 0.0, 0.5, 0.4106], ["N", 0.1667, 0.8333, 0.4106], ["N", 0.0, 0.0, 0.4106], ["N", 0.1667, 0.3333, 0.4106], ["N", 0.3333, 0.6667, 0.4106], ["N", 0.3333, 0.1667, 0.4106], ["N", 0.5, 0.5, 0.4106], ["N", 0.6667, 0.8333, 0.4106], ["N", 0.5, 0.0, 0.4106], ["N", 0.6667, 0.3333, 0.4106], ["N", 0.8333, 0.6667, 0.4106], ["N", 0.8333, 0.1667, 0.4106], ["Ga", 0.0, 0.5, 0.3696], ["Ga", 0.1667, 0.8333, 0.3696], ["Ga", 0.0, 0.0, 0.3696], ["Ga", 0.1667, 0.3333, 0.3696], ["Ga", 0.3333, 0.6667, 0.3696], ["Ga", 0.3333, 0.1667, 0.3696], ["Ga", 0.5, 0.5, 0.3696], ["Ga", 0.6667, 0.8333, 0.3696], ["Ga", 0.5, 0.0, 0.3696], ["Ga", 0.6667, 0.3333, 0.3696], ["Ga", 0.8333, 0.6667, 0.3696], ["Ga", 0.8333, 0.1667, 0.3696], ["N", 0.1667, 0.6667, 0.3562], ["N", 0.3333, 1.0, 0.3562], ["N", 0.1667, 0.1667, 0.3562], ["N", 0.3333, 0.5, 0.3562], ["N", 0.5, 0.8333, 0.3562], ["N", 0.5, 0.3333, 0.3562], ["N", 0.6667, 0.6667, 0.3562], ["N", 0.8333, 1.0, 0.3562], ["N", 0.6667, 0.1667, 0.3562], ["N", 0.8333, 0.5, 0.3562], ["N", 0.0, 0.8333, 0.3562], ["N", 1.0, 0.3333, 0.3562], ["H", 0.3333, 1.0, 0.3349], ["H", 0.1667, 0.1667, 0.3349], ["H", 0.3333, 0.5, 0.3349], ["H", 0.5, 0.8333, 0.3349], ["H", 0.6667, 0.6667, 0.3349], ["H", 0.6667, 0.1667, 0.3349], ["H", 0.8333, 0.5, 0.3349], ["H", 0.0, 0.8333, 0.3349], ["H", 1.0, 0.3333, 0.3349], ["Ga", 0.0044, 0.5032, 0.9972], ["Ga", 0.1644, 0.834, 0.9974], ["Ga", 0.9997, 0.0083, 0.0005], ["Ga", 0.1661, 0.3335, 0.9998], ["Ga", 0.3417, 0.6632, 0.9995], ["Ga", 0.3333, 0.1658, 0.0023], ["Ga", 0.4954, 0.4951, 0.0015], ["Ga", 0.6734, 0.8371, 0.9968], ["Ga", 0.4989, 0.0014, 0.0058], ["Ga", 0.6609, 0.3357, 0.9984], ["Ga", 0.8329, 0.6673, 0.0053], ["Ga", 0.8315, 0.168, 0.9975], ["N", 0.1722, 0.6686, 0.0106], ["N", 0.3285, 0.9939, 0.0141], ["N", 0.1686, 0.1692, 0.0141], ["N", 0.3325, 0.4967, 0.0156], ["N", 0.5055, 0.8361, 0.0121], ["N", 0.5007, 0.3341, 0.0152], ["N", 0.6638, 0.6654, 0.0123], ["N", 0.8301, 0.0046, 0.0138], ["N", 0.6651, 0.1704, 0.013], ["N", 0.8356, 0.5004, 0.0126], ["N", 0.9991, 0.8366, 0.0128], ["N", 0.9973, 0.3342, 0.0119], ["Ga", 0.1674, 0.6666, 0.0529], ["Ga", 0.3315, 0.9989, 0.0551], ["Ga", 0.167, 0.168, 0.0545], ["Ga", 0.3327, 0.4989, 0.0551], ["Ga", 0.5011, 0.8323, 0.0542], ["Ga", 0.5008, 0.3337, 0.055], ["Ga", 0.665, 0.6666, 0.0545], ["Ga", 0.8325, 0.001, 0.0539], ["Ga", 0.6685, 0.1687, 0.0544], ["Ga", 0.8339, 0.4984, 0.0543], ["Ga", 0.0015, 0.8355, 0.0545], ["Ga", 0.9997, 0.3332, 0.0533], ["N", 0.0, 0.5, 0.0677], ["N", 0.1667, 0.8333, 0.0677], ["N", 0.0, 0.0, 0.0677], ["N", 0.1667, 0.3333, 0.0677], ["N", 0.3333, 0.6667, 0.0677], ["N", 0.3333, 0.1667, 0.0677], ["N", 0.5, 0.5, 0.0677], ["N", 0.6667, 0.8333, 0.0677], ["N", 0.5, 0.0, 0.0677], ["N", 0.6667, 0.3333, 0.0677], ["N", 0.8333, 0.6667, 0.0677], ["N", 0.8333, 0.1667, 0.0677], ["Ga", 0.0, 0.5, 0.1087], ["Ga", 0.1667, 0.8333, 0.1087], ["Ga", 0.0, 0.0, 0.1087], ["Ga", 0.1667, 0.3333, 0.1087], ["Ga", 0.3333, 0.6667, 0.1087], ["Ga", 0.3333, 0.1667, 0.1087], ["Ga", 0.5, 0.5, 0.1087], ["Ga", 0.6667, 0.8333, 0.1087], ["Ga", 0.5, 0.0, 0.1087], ["Ga", 0.6667, 0.3333, 0.1087], ["Ga", 0.8333, 0.6667, 0.1087], ["Ga", 0.8333, 0.1667, 0.1087], ["N", 0.1667, 0.6667, 0.1221], ["N", 0.3333, 1.0, 0.1221], ["N", 0.1667, 0.1667, 0.1221], ["N", 0.3333, 0.5, 0.1221], ["N", 0.5, 0.8333, 0.1221], ["N", 0.5, 0.3333, 0.1221], ["N", 0.6667, 0.6667, 0.1221], ["N", 0.8333, 1.0, 0.1221], ["N", 0.6667, 0.1667, 0.1221], ["N", 0.8333, 0.5, 0.1221], ["N", 0.0, 0.8333, 0.1221], ["N", 1.0, 0.3333, 0.1221], ["Ga", 0.1667, 0.6667, 0.163], ["Ga", 0.3333, 1.0, 0.163], ["Ga", 0.1667, 0.1667, 0.163], ["Ga", 0.3333, 0.5, 0.163], ["Ga", 0.5, 0.8333, 0.163], ["Ga", 0.5, 0.3333, 0.163], ["Ga", 0.6667, 0.6667, 0.163], ["Ga", 0.8333, 1.0, 0.163], ["Ga", 0.6667, 0.1667, 0.163], ["Ga", 0.8333, 0.5, 0.163], ["Ga", 0.0, 0.8333, 0.163], ["Ga", 1.0, 0.3333, 0.163], ["N", 0.0, 0.5, 0.1764], ["N", 0.1667, 0.8333, 0.1764], ["N", 0.0, 0.0, 0.1764], ["N", 0.1667, 0.3333, 0.1764], ["N", 0.3333, 0.6667, 0.1764], ["N", 0.3333, 0.1667, 0.1764], ["N", 0.5, 0.5, 0.1764], ["N", 0.6667, 0.8333, 0.1764], ["N", 0.5, 0.0, 0.1764], ["N", 0.6667, 0.3333, 0.1764], ["N", 0.8333, 0.6667, 0.1764], ["N", 0.8333, 0.1667, 0.1764], ["Ga", 0.0, 0.5, 0.2173], ["Ga", 0.1667, 0.8333, 0.2173], ["Ga", 0.0, 0.0, 0.2173], ["Ga", 0.1667, 0.3333, 0.2173], ["Ga", 0.3333, 0.6667, 0.2173], ["Ga", 0.3333, 0.1667, 0.2173], ["Ga", 0.5, 0.5, 0.2173], ["Ga", 0.6667, 0.8333, 0.2173], ["Ga", 0.5, 0.0, 0.2173], ["Ga", 0.6667, 0.3333, 0.2173], ["Ga", 0.8333, 0.6667, 0.2173], ["Ga", 0.8333, 0.1667, 0.2173], ["N", 0.1667, 0.6667, 0.2307], ["N", 0.3333, 1.0, 0.2307], ["N", 0.1667, 0.1667, 0.2307], ["N", 0.3333, 0.5, 0.2307], ["N", 0.5, 0.8333, 0.2307], ["N", 0.5, 0.3333, 0.2307], ["N", 0.6667, 0.6667, 0.2307], ["N", 0.8333, 1.0, 0.2307], ["N", 0.6667, 0.1667, 0.2307], ["N", 0.8333, 0.5, 0.2307], ["N", 0.0, 0.8333, 0.2307], ["N", 1.0, 0.3333, 0.2307], ["H", 0.3333, 1.0, 0.252], ["H", 0.1667, 0.1667, 0.252], ["H", 0.3333, 0.5, 0.252], ["H", 0.5, 0.8333, 0.252], ["H", 0.6667, 0.6667, 0.252], ["H", 0.6667, 0.1667, 0.252], ["H", 0.8333, 0.5, 0.252], ["H", 0.0, 0.8333, 0.252], ["H", 1.0, 0.3333, 0.252], ["O", 0.1115, 0.2275, 0.783], ["Si", 0.4903, 0.9082, 0.8517], ["O", 0.2201, 0.4804, 0.6689], ["O", 0.3253, 0.1415, 0.8694], ["O", 0.8032, 0.1962, 0.96], ["O", 0.1331, 0.9034, 0.6269], ["O", 0.9037, 0.4975, 0.8692], ["Ga", 0.8825, 0.0717, 0.651], ["O", 0.8913, 0.6694, 0.8186], ["O", 0.9779, 0.9031, 0.7731], ["Si", 0.3466, 0.49, 0.9512], ["Ga", 0.773, 0.0145, 0.8199], ["Ga", 0.8123, 0.3625, 0.9454], ["O", 0.2778, 0.5326, 0.8685], ["O", 0.2027, 0.0039, 0.688], ["O", 0.6333, 0.5544, 0.7238], ["Ga", 0.6268, 0.8075, 0.6864], ["O", 0.7919, 0.2838, 0.909], ["O", 0.0602, 0.4589, 0.9072], ["O", 0.6901, 0.7598, 0.7684], ["Si", 0.1865, 0.3262, 0.6597], ["Ga", 0.1362, 0.6903, 0.6958], ["Ga", 0.5268, 0.0308, 0.7968], ["Ga", 0.6463, 0.9736, 0.7507], ["O", 0.4128, 0.9162, 0.6228], ["O", 0.444, 0.2407, 0.7214], ["O", 0.3067, 0.7327, 0.9272], ["Ga", 0.8326, 0.6221, 0.7272], ["O", 0.4792, 0.4816, 0.8716], ["Ga", 0.1184, 0.6173, 0.9269], ["O", 0.2962, 0.298, 0.677], ["O", 0.426, 0.9876, 0.8305], ["O", 0.6593, 0.6771, 0.6703], ["N", 0.8403, 0.7063, 0.626], ["O", 0.4816, 0.8049, 0.6681], ["O", 0.1623, 0.4972, 0.7767], ["Si", 0.4469, 0.8288, 0.91], ["Ga", 0.9892, 0.8692, 0.8165], ["Si", 0.1014, 0.1439, 0.8143], ["O", 0.734, 0.8515, 0.9612], ["Ga", 0.2903, 0.964, 0.6581], ["Si", 0.9717, 0.8669, 0.6366], ["Ga", 0.7417, 0.0963, 0.9254], ["O", 0.9995, 0.0587, 0.9647], ["O", 0.2778, 0.9759, 0.7459], ["O", 0.4296, 0.7569, 0.8376], ["Si", 0.0934, 0.5715, 0.7951], ["Ga", 0.5509, 0.6415, 0.7426], ["O", 0.1408, 0.8347, 0.9603], ["Ga", 0.0199, 0.9012, 0.7017], ["Ga", 0.1703, 0.0301, 0.7668], ["O", 0.8537, 0.0273, 0.9179], ["Ga", 0.6183, 0.075, 0.6861], ["N", 0.1921, 0.2643, 0.8387], ["N", 0.6514, 0.3559, 0.959], ["O", 0.5045, 0.1729, 0.7788], ["O", 0.1984, 0.3231, 0.6256], ["O", 0.45, 0.8913, 0.7685], ["Ga", 0.292, 0.4214, 0.7841], ["Si", 0.8785, 0.9476, 0.9437], ["Ga", 0.1288, 0.5536, 0.6504], ["O", 0.1399, 0.7241, 0.7816], ["N", 0.1439, 0.5935, 0.8289], ["O", 0.4164, 0.6406, 0.9667], ["O", 0.848, 0.0189, 0.7478], ["N", 0.1847, 0.0448, 0.8068], ["Si", 0.4133, 0.5622, 0.8884], ["O", 0.3724, 0.1618, 0.966], ["Ga", 0.273, 0.1793, 0.7044], ["O", 0.6684, 0.4425, 0.7928], ["O", 0.1936, 0.384, 0.963], ["O", 0.5851, 0.3827, 0.6693], ["Si", 0.5404, 0.345, 0.6382], ["N", 0.9375, 0.0109, 0.8237], ["Ga", 0.1889, 0.5015, 0.7371], ["O", 0.1308, 0.1097, 0.7329], ["O", 0.4705, 0.0758, 0.669], ["Si", 0.4829, 0.2992, 0.9492], ["Si", 0.5112, 0.3128, 0.7945], ["Ga", 0.4739, 0.1098, 0.7403], ["O", 0.4279, 0.2644, 0.9171], ["O", 0.7797, 0.4343, 0.7177], ["O", 0.9465, 0.2745, 0.8676], ["O", 0.7762, 0.2563, 0.6765], ["O", 0.1779, 0.2204, 0.8995], ["O", 0.3605, 0.5157, 0.7476], ["Ga", 0.2729, 0.0145, 0.8394], ["Si", 0.3759, 0.7858, 0.6446], ["O", 0.6735, 0.3342, 0.6232], ["Si", 0.8397, 0.8674, 0.7548], ["O", 0.1025, 0.8441, 0.8462], ["O", 0.5816, 0.8016, 0.7237], ["O", 0.0288, 0.2089, 0.6686], ["O", 0.3998, 0.3386, 0.7782], ["Ga", 0.0251, 0.6479, 0.8484], ["O", 0.0581, 0.7251, 0.9106], ["O", 0.2015, 0.0024, 0.916], ["O", 0.5609, 0.9614, 0.9278], ["O", 0.9231, 0.478, 0.7938], ["O", 0.7377, 0.9952, 0.6765], ["N", 0.6132, 0.0855, 0.7251], ["O", 0.3096, 0.6456, 0.6244], ["O", 0.9802, 0.4671, 0.6253], ["O", 0.4736, 0.2727, 0.8266], ["O", 0.2322, 0.6807, 0.7264], ["Ga", 0.8181, 0.3166, 0.6409], ["O", 0.5619, 0.5008, 0.6243], ["O", 0.9841, 0.5124, 0.9581], ["O", 0.657, 0.9931, 0.8495], ["O", 0.351, 0.4882, 0.9181], ["O", 0.9536, 0.995, 0.6221], ["O", 0.6306, 0.7713, 0.6218], ["O", 0.3539, 0.5256, 0.8153], ["O", 0.4582, 0.4339, 0.9617], ["Ga", 0.3796, 0.3269, 0.8498], ["Si", 0.8317, 0.5564, 0.7919], ["Si", 0.2965, 0.5989, 0.8367], ["O", 0.9345, 0.8461, 0.9324], ["Ga", 0.2726, 0.808, 0.7558], ["Ga", 0.5994, 0.3916, 0.7065], ["Si", 0.2779, 0.1536, 0.9019], ["O", 0.8191, 0.1615, 0.6247], ["N", 0.2236, 0.7612, 0.6611], ["Ga", 0.0136, 0.189, 0.7467], ["Si", 0.9269, 0.3847, 0.8867], ["O", 0.4198, 0.8998, 0.8816], ["O", 0.0062, 0.5163, 0.6818], ["O", 0.8559, 0.8199, 0.7232], ["Si", 0.0855, 0.8556, 0.93], ["O", 0.0124, 0.7348, 0.7103], ["O", 0.5045, 0.7286, 0.8957], ["O", 0.8645, 0.6417, 0.7637], ["N", 0.0255, 0.3387, 0.7272], ["Ga", 0.1052, 0.2712, 0.8713], ["N", 0.6982, 0.0509, 0.7891], ["Ga", 0.8978, 0.3649, 0.7055], ["O", 0.3989, 0.2171, 0.6255], ["O", 0.9433, 0.8998, 0.6679], ["Si", 0.6754, 0.6686, 0.6374]]}, "structure_after_r2scan": {"lattice_angstrom": [[9.567, 5.524, 0.0], [-9.567, 5.524, 0.0], [0.0, 0.0, 47.804]], "sites_fractional": [["Ga", 0.9982, 0.4972, 0.5865], ["Ga", 0.1591, 0.8359, 0.587], ["Ga", 0.994, 0.9969, 0.5856], ["Ga", 0.1717, 0.3279, 0.5897], ["Ga", 0.3288, 0.6685, 0.5873], ["Ga", 0.3367, 0.1668, 0.5915], ["Ga", 0.503, 0.5002, 0.5866], ["Ga", 0.6601, 0.8223, 0.5853], ["Ga", 0.4986, 0.9932, 0.5876], ["Ga", 0.6684, 0.3314, 0.5846], ["Ga", 0.833, 0.6661, 0.5861], ["Ga", 0.8341, 0.1637, 0.587], ["N", 0.1613, 0.6675, 0.5737], ["N", 0.3339, 0.0013, 0.5754], ["N", 0.1686, 0.1613, 0.5748], ["N", 0.3336, 0.5008, 0.5756], ["N", 0.4958, 0.8281, 0.5727], ["N", 0.4975, 0.3293, 0.5744], ["N", 0.6655, 0.6592, 0.5712], ["N", 0.8263, 0.9958, 0.5733], ["N", 0.666, 0.1624, 0.574], ["N", 0.8337, 0.4981, 0.5729], ["N", 0.9948, 0.8329, 0.5714], ["N", 0.0051, 0.3311, 0.5746], ["Ga", 0.1658, 0.6672, 0.5328], ["Ga", 0.3333, 0.001, 0.5338], ["Ga", 0.1677, 0.1659, 0.5335], ["Ga", 0.3333, 0.5004, 0.5335], ["Ga", 0.4992, 0.8326, 0.5325], ["Ga", 0.4986, 0.3322, 0.533], ["Ga", 0.6669, 0.6656, 0.5317], ["Ga", 0.8323, 0.9993, 0.5325], ["Ga", 0.6664, 0.1652, 0.5328], ["Ga", 0.8339, 0.5008, 0.5323], ["Ga", 0.9992, 0.8332, 0.5318], ["Ga", 0.0015, 0.3331, 0.5332], ["N", 0.0, 0.5, 0.5192], ["N", 0.1667, 0.8333, 0.5192], ["N", 0.0, 0.0, 0.5192], ["N", 0.1667, 0.3333, 0.5192], ["N", 0.3333, 0.6667, 0.5192], ["N", 0.3333, 0.1667, 0.5192], ["N", 0.5, 0.5, 0.5192], ["N", 0.6667, 0.8333, 0.5192], ["N", 0.5, 0.0, 0.5192], ["N", 0.6667, 0.3333, 0.5192], ["N", 0.8333, 0.6667, 0.5192], ["N", 0.8333, 0.1667, 0.5192], ["Ga", 0.0, 0.5, 0.4783], ["Ga", 0.1667, 0.8333, 0.4783], ["Ga", 0.0, 0.0, 0.4783], ["Ga", 0.1667, 0.3333, 0.4783], ["Ga", 0.3333, 0.6667, 0.4783], ["Ga", 0.3333, 0.1667, 0.4783], ["Ga", 0.5, 0.5, 0.4783], ["Ga", 0.6667, 0.8333, 0.4783], ["Ga", 0.5, 0.0, 0.4783], ["Ga", 0.6667, 0.3333, 0.4783], ["Ga", 0.8333, 0.6667, 0.4783], ["Ga", 0.8333, 0.1667, 0.4783], ["N", 0.1667, 0.6667, 0.4649], ["N", 0.3333, 1.0, 0.4649], ["N", 0.1667, 0.1667, 0.4649], ["N", 0.3333, 0.5, 0.4649], ["N", 0.5, 0.8333, 0.4649], ["N", 0.5, 0.3333, 0.4649], ["N", 0.6667, 0.6667, 0.4649], ["N", 0.8333, 1.0, 0.4649], ["N", 0.6667, 0.1667, 0.4649], ["N", 0.8333, 0.5, 0.4649], ["N", 0.0, 0.8333, 0.4649], ["N", 1.0, 0.3333, 0.4649], ["Ga", 0.1667, 0.6667, 0.4239], ["Ga", 0.3333, 1.0, 0.4239], ["Ga", 0.1667, 0.1667, 0.4239], ["Ga", 0.3333, 0.5, 0.4239], ["Ga", 0.5, 0.8333, 0.4239], ["Ga", 0.5, 0.3333, 0.4239], ["Ga", 0.6667, 0.6667, 0.4239], ["Ga", 0.8333, 1.0, 0.4239], ["Ga", 0.6667, 0.1667, 0.4239], ["Ga", 0.8333, 0.5, 0.4239], ["Ga", 0.0, 0.8333, 0.4239], ["Ga", 1.0, 0.3333, 0.4239], ["N", 0.0, 0.5, 0.4106], ["N", 0.1667, 0.8333, 0.4106], ["N", 0.0, 0.0, 0.4106], ["N", 0.1667, 0.3333, 0.4106], ["N", 0.3333, 0.6667, 0.4106], ["N", 0.3333, 0.1667, 0.4106], ["N", 0.5, 0.5, 0.4106], ["N", 0.6667, 0.8333, 0.4106], ["N", 0.5, 0.0, 0.4106], ["N", 0.6667, 0.3333, 0.4106], ["N", 0.8333, 0.6667, 0.4106], ["N", 0.8333, 0.1667, 0.4106], ["Ga", 0.0, 0.5, 0.3696], ["Ga", 0.1667, 0.8333, 0.3696], ["Ga", 0.0, 0.0, 0.3696], ["Ga", 0.1667, 0.3333, 0.3696], ["Ga", 0.3333, 0.6667, 0.3696], ["Ga", 0.3333, 0.1667, 0.3696], ["Ga", 0.5, 0.5, 0.3696], ["Ga", 0.6667, 0.8333, 0.3696], ["Ga", 0.5, 0.0, 0.3696], ["Ga", 0.6667, 0.3333, 0.3696], ["Ga", 0.8333, 0.6667, 0.3696], ["Ga", 0.8333, 0.1667, 0.3696], ["N", 0.1667, 0.6667, 0.3562], ["N", 0.3333, 1.0, 0.3562], ["N", 0.1667, 0.1667, 0.3562], ["N", 0.3333, 0.5, 0.3562], ["N", 0.5, 0.8333, 0.3562], ["N", 0.5, 0.3333, 0.3562], ["N", 0.6667, 0.6667, 0.3562], ["N", 0.8333, 1.0, 0.3562], ["N", 0.6667, 0.1667, 0.3562], ["N", 0.8333, 0.5, 0.3562], ["N", 0.0, 0.8333, 0.3562], ["N", 1.0, 0.3333, 0.3562], ["H", 0.3333, 1.0, 0.3349], ["H", 0.1667, 0.1667, 0.3349], ["H", 0.3333, 0.5, 0.3349], ["H", 0.5, 0.8333, 0.3349], ["H", 0.6667, 0.6667, 0.3349], ["H", 0.6667, 0.1667, 0.3349], ["H", 0.8333, 0.5, 0.3349], ["H", 0.0, 0.8333, 0.3349], ["H", 1.0, 0.3333, 0.3349], ["Ga", 0.0083, 0.5069, 0.9971], ["Ga", 0.1659, 0.8364, 0.9974], ["Ga", 0.0017, 0.0098, 1.0], ["Ga", 0.1685, 0.3364, 0.9999], ["Ga", 0.3451, 0.6662, 0.9998], ["Ga", 0.3375, 0.1685, 0.0022], ["Ga", 0.4972, 0.498, 0.002], ["Ga", 0.6769, 0.8381, 0.9961], ["Ga", 0.501, 0.0044, 0.0043], ["Ga", 0.6657, 0.3399, 0.9984], ["Ga", 0.8345, 0.6697, 0.0044], ["Ga", 0.8349, 0.1729, 0.9976], ["N", 0.1756, 0.672, 0.0109], ["N", 0.3306, 0.9957, 0.014], ["N", 0.1717, 0.1714, 0.0138], ["N", 0.3342, 0.499, 0.016], ["N", 0.5095, 0.84, 0.0118], ["N", 0.5044, 0.3373, 0.0155], ["N", 0.6659, 0.6676, 0.0127], ["N", 0.8327, 0.0076, 0.0133], ["N", 0.6671, 0.1727, 0.0127], ["N", 0.8397, 0.5042, 0.0127], ["N", 0.0006, 0.8385, 0.013], ["N", 0.0008, 0.3378, 0.0122], ["Ga", 0.1678, 0.667, 0.0528], ["Ga", 0.3319, 0.9988, 0.0548], ["Ga", 0.1673, 0.1681, 0.0542], ["Ga", 0.3328, 0.499, 0.0553], ["Ga", 0.5018, 0.8333, 0.0538], ["Ga", 0.5011, 0.3341, 0.055], ["Ga", 0.6654, 0.667, 0.0543], ["Ga", 0.8327, 0.0014, 0.0535], ["Ga", 0.6682, 0.1686, 0.054], ["Ga", 0.8343, 0.4992, 0.054], ["Ga", 0.0012, 0.8354, 0.0543], ["Ga", 0.0, 0.3338, 0.0533], ["N", 0.0, 0.5, 0.0677], ["N", 0.1667, 0.8333, 0.0677], ["N", 0.0, 0.0, 0.0677], ["N", 0.1667, 0.3333, 0.0677], ["N", 0.3333, 0.6667, 0.0677], ["N", 0.3333, 0.1667, 0.0677], ["N", 0.5, 0.5, 0.0677], ["N", 0.6667, 0.8333, 0.0677], ["N", 0.5, 0.0, 0.0677], ["N", 0.6667, 0.3333, 0.0677], ["N", 0.8333, 0.6667, 0.0677], ["N", 0.8333, 0.1667, 0.0677], ["Ga", 0.0, 0.5, 0.1087], ["Ga", 0.1667, 0.8333, 0.1087], ["Ga", 0.0, 0.0, 0.1087], ["Ga", 0.1667, 0.3333, 0.1087], ["Ga", 0.3333, 0.6667, 0.1087], ["Ga", 0.3333, 0.1667, 0.1087], ["Ga", 0.5, 0.5, 0.1087], ["Ga", 0.6667, 0.8333, 0.1087], ["Ga", 0.5, 0.0, 0.1087], ["Ga", 0.6667, 0.3333, 0.1087], ["Ga", 0.8333, 0.6667, 0.1087], ["Ga", 0.8333, 0.1667, 0.1087], ["N", 0.1667, 0.6667, 0.1221], ["N", 0.3333, 1.0, 0.1221], ["N", 0.1667, 0.1667, 0.1221], ["N", 0.3333, 0.5, 0.1221], ["N", 0.5, 0.8333, 0.1221], ["N", 0.5, 0.3333, 0.1221], ["N", 0.6667, 0.6667, 0.1221], ["N", 0.8333, 1.0, 0.1221], ["N", 0.6667, 0.1667, 0.1221], ["N", 0.8333, 0.5, 0.1221], ["N", 0.0, 0.8333, 0.1221], ["N", 1.0, 0.3333, 0.1221], ["Ga", 0.1667, 0.6667, 0.163], ["Ga", 0.3333, 1.0, 0.163], ["Ga", 0.1667, 0.1667, 0.163], ["Ga", 0.3333, 0.5, 0.163], ["Ga", 0.5, 0.8333, 0.163], ["Ga", 0.5, 0.3333, 0.163], ["Ga", 0.6667, 0.6667, 0.163], ["Ga", 0.8333, 1.0, 0.163], ["Ga", 0.6667, 0.1667, 0.163], ["Ga", 0.8333, 0.5, 0.163], ["Ga", 0.0, 0.8333, 0.163], ["Ga", 1.0, 0.3333, 0.163], ["N", 0.0, 0.5, 0.1764], ["N", 0.1667, 0.8333, 0.1764], ["N", 0.0, 0.0, 0.1764], ["N", 0.1667, 0.3333, 0.1764], ["N", 0.3333, 0.6667, 0.1764], ["N", 0.3333, 0.1667, 0.1764], ["N", 0.5, 0.5, 0.1764], ["N", 0.6667, 0.8333, 0.1764], ["N", 0.5, 0.0, 0.1764], ["N", 0.6667, 0.3333, 0.1764], ["N", 0.8333, 0.6667, 0.1764], ["N", 0.8333, 0.1667, 0.1764], ["Ga", 0.0, 0.5, 0.2173], ["Ga", 0.1667, 0.8333, 0.2173], ["Ga", 0.0, 0.0, 0.2173], ["Ga", 0.1667, 0.3333, 0.2173], ["Ga", 0.3333, 0.6667, 0.2173], ["Ga", 0.3333, 0.1667, 0.2173], ["Ga", 0.5, 0.5, 0.2173], ["Ga", 0.6667, 0.8333, 0.2173], ["Ga", 0.5, 0.0, 0.2173], ["Ga", 0.6667, 0.3333, 0.2173], ["Ga", 0.8333, 0.6667, 0.2173], ["Ga", 0.8333, 0.1667, 0.2173], ["N", 0.1667, 0.6667, 0.2307], ["N", 0.3333, 1.0, 0.2307], ["N", 0.1667, 0.1667, 0.2307], ["N", 0.3333, 0.5, 0.2307], ["N", 0.5, 0.8333, 0.2307], ["N", 0.5, 0.3333, 0.2307], ["N", 0.6667, 0.6667, 0.2307], ["N", 0.8333, 1.0, 0.2307], ["N", 0.6667, 0.1667, 0.2307], ["N", 0.8333, 0.5, 0.2307], ["N", 0.0, 0.8333, 0.2307], ["N", 1.0, 0.3333, 0.2307], ["H", 0.3333, 1.0, 0.252], ["H", 0.1667, 0.1667, 0.252], ["H", 0.3333, 0.5, 0.252], ["H", 0.5, 0.8333, 0.252], ["H", 0.6667, 0.6667, 0.252], ["H", 0.6667, 0.1667, 0.252], ["H", 0.8333, 0.5, 0.252], ["H", 0.0, 0.8333, 0.252], ["H", 1.0, 0.3333, 0.252], ["O", 0.1566, 0.2911, 0.7882], ["Si", 0.526, 0.9508, 0.8568], ["O", 0.1693, 0.4353, 0.6635], ["O", 0.351, 0.1717, 0.8717], ["O", 0.8178, 0.2121, 0.9604], ["O", 0.1199, 0.8727, 0.6222], ["O", 0.9365, 0.5168, 0.8684], ["Ga", 0.8995, 0.0774, 0.6514], ["O", 0.9341, 0.7203, 0.8213], ["O", 0.0234, 0.9679, 0.7757], ["Si", 0.3526, 0.4942, 0.9516], ["Ga", 0.8232, 0.0815, 0.8303], ["Ga", 0.8249, 0.3767, 0.9449], ["O", 0.3195, 0.5958, 0.8717], ["O", 0.2598, 0.077, 0.6925], ["O", 0.6957, 0.6163, 0.7251], ["Ga", 0.623, 0.8144, 0.683], ["O", 0.8105, 0.2993, 0.9088], ["O", 0.0783, 0.467, 0.9078], ["O", 0.7362, 0.8528, 0.765], ["Si", 0.2008, 0.3113, 0.6589], ["Ga", 0.2054, 0.7693, 0.6969], ["Ga", 0.5737, 0.0858, 0.803], ["Ga", 0.7094, 0.0399, 0.7613], ["O", 0.4911, 0.9561, 0.6247], ["O", 0.5068, 0.3036, 0.7238], ["O", 0.3204, 0.7533, 0.9313], ["Ga", 0.8955, 0.6875, 0.7295], ["O", 0.5121, 0.5218, 0.8761], ["Ga", 0.1351, 0.6267, 0.9269], ["O", 0.3342, 0.3431, 0.6784], ["O", 0.4683, 0.0373, 0.8363], ["O", 0.6743, 0.6915, 0.6696], ["N", 0.8326, 0.6933, 0.625], ["O", 0.461, 0.7577, 0.6646], ["O", 0.2196, 0.5644, 0.7786], ["Si", 0.4646, 0.8511, 0.9149], ["Ga", 0.03, 0.9205, 0.821], ["Si", 0.149, 0.1992, 0.8174], ["O", 0.7512, 0.843, 0.9619], ["Ga", 0.3803, 0.0629, 0.666], ["Si", 0.9749, 0.8449, 0.6364], ["Ga", 0.7548, 0.1129, 0.9257], ["O", 0.0067, 0.0599, 0.9641], ["O", 0.3368, 0.0396, 0.7496], ["O", 0.4755, 0.8089, 0.8399], ["Si", 0.1438, 0.6345, 0.7963], ["Ga", 0.6031, 0.7007, 0.7416], ["O", 0.1368, 0.8372, 0.9606], ["Ga", 0.0736, 0.9498, 0.6998], ["Ga", 0.2197, 0.0838, 0.7698], ["O", 0.8538, 0.03, 0.9184], ["Ga", 0.69, 0.1268, 0.6943], ["N", 0.2327, 0.3121, 0.8435], ["N", 0.665, 0.3711, 0.9592], ["O", 0.5545, 0.2271, 0.7839], ["O", 0.223, 0.3043, 0.6248], ["O", 0.5036, 0.9465, 0.7748], ["Ga", 0.3433, 0.4791, 0.7872], ["Si", 0.8874, 0.9496, 0.9427], ["Ga", 0.1383, 0.5626, 0.6487], ["O", 0.1905, 0.7873, 0.7829], ["N", 0.1876, 0.6482, 0.8306], ["O", 0.426, 0.6432, 0.968], ["O", 0.9091, 0.0984, 0.7502], ["N", 0.2239, 0.0917, 0.81], ["Si", 0.4384, 0.5964, 0.8918], ["O", 0.3932, 0.1668, 0.967], ["Ga", 0.3278, 0.2497, 0.7103], ["O", 0.7143, 0.4949, 0.797], ["O", 0.199, 0.3902, 0.9635], ["O", 0.6264, 0.419, 0.6705], ["Si", 0.5601, 0.351, 0.6417], ["N", 0.987, 0.0694, 0.8312], ["Ga", 0.2555, 0.5732, 0.7396], ["O", 0.2025, 0.1952, 0.74], ["O", 0.5659, 0.15, 0.6726], ["Si", 0.4949, 0.3081, 0.9501], ["Si", 0.5575, 0.3652, 0.7994], ["Ga", 0.5325, 0.1736, 0.7449], ["O", 0.4347, 0.279, 0.9188], ["O", 0.8464, 0.5023, 0.7167], ["O", 0.9587, 0.2783, 0.8678], ["O", 0.851, 0.3, 0.6797], ["O", 0.1692, 0.2037, 0.9024], ["O", 0.4174, 0.5695, 0.7511], ["Ga", 0.3066, 0.0509, 0.8418], ["Si", 0.397, 0.8286, 0.6458], ["O", 0.6848, 0.3363, 0.6243], ["Si", 0.8989, 0.9449, 0.7545], ["O", 0.1385, 0.8858, 0.8503], ["O", 0.5899, 0.822, 0.719], ["O", 0.065, 0.1647, 0.6695], ["O", 0.4419, 0.3851, 0.7835], ["Ga", 0.06, 0.6859, 0.8511], ["O", 0.0763, 0.7343, 0.9095], ["O", 0.2282, 0.0095, 0.9171], ["O", 0.574, 0.9833, 0.9339], ["O", 0.9733, 0.5409, 0.7932], ["O", 0.7477, 0.0071, 0.675], ["N", 0.6698, 0.1365, 0.7325], ["O", 0.2839, 0.6897, 0.625], ["O", 0.9813, 0.4794, 0.6255], ["O", 0.5218, 0.3263, 0.8318], ["O", 0.296, 0.7494, 0.7282], ["Ga", 0.8295, 0.3225, 0.6428], ["O", 0.5582, 0.4903, 0.6256], ["O", 0.9957, 0.5237, 0.9583], ["O", 0.693, 0.0377, 0.8588], ["O", 0.3561, 0.5004, 0.9187], ["O", 0.9493, 0.9768, 0.6243], ["O", 0.6149, 0.7499, 0.6203], ["O", 0.3963, 0.573, 0.8196], ["O", 0.4604, 0.4346, 0.9629], ["Ga", 0.4162, 0.3689, 0.8541], ["Si", 0.8754, 0.6126, 0.7939], ["Si", 0.3389, 0.6512, 0.8394], ["O", 0.9512, 0.8608, 0.9283], ["Ga", 0.3324, 0.871, 0.7585], ["Ga", 0.6616, 0.4539, 0.7074], ["Si", 0.2892, 0.1613, 0.9034], ["O", 0.8482, 0.1782, 0.626], ["N", 0.2973, 0.8714, 0.6656], ["Ga", 0.0772, 0.2644, 0.7503], ["Si", 0.9493, 0.3984, 0.8861], ["O", 0.444, 0.9235, 0.8862], ["O", 0.0789, 0.5963, 0.682], ["O", 0.921, 0.8959, 0.7237], ["Si", 0.0994, 0.864, 0.9289], ["O", 0.0819, 0.8014, 0.7168], ["O", 0.5326, 0.7559, 0.9037], ["O", 0.8932, 0.7018, 0.7667], ["N", 0.0943, 0.4108, 0.7284], ["Ga", 0.1003, 0.2413, 0.8716], ["N", 0.751, 0.1141, 0.7987], ["Ga", 0.9714, 0.4381, 0.7058], ["O", 0.4144, 0.204, 0.6328], ["O", 0.9763, 0.8634, 0.669], ["Si", 0.6739, 0.6624, 0.6373]]}, "definitions": "The barrier for holes is the channel's valence edge less the insulator's, and that for electrons is the insulator's conduction edge less the channel's. By our own rule, the glass's valence edge passes over one filled level for every 20 anions, which in oxides usually puts it 0.2 to 0.7 eV under the highest, and with nitrogen can put it further. Its conduction edge passes over up to as many empty levels that are spread over fewer than ten atoms.", "run_times": ["r²SCAN and HSE06 on the channel's crystal (4 atoms): 11 s on 16 vCPUs (Intel Xeon).", "melt, quench and vibrations of the glass with PET-MAD, 6 runs (118 atoms): 1,770 to 1,941 s each on 4 vCPUs (Intel Xeon).", "r²SCAN relaxation of the glass in the DFT code, 6 runs (118 atoms): 139 to 835 s each on 16 vCPUs (AMD EPYC).", "levels of the glass in the DFT code, once with HSE06 and twice with dielectric-dependent PBE0, 6 runs (118 atoms): 294 to 612 s each on 16 vCPUs (AMD EPYC).", "melt and quench of the insulator on the channel with PET-MAD, 10 runs (307 atoms): 700 to 2,262 s each on 16 vCPUs (AMD EPYC, Intel Xeon).", "r²SCAN relaxation of the stack in the DFT code, 10 runs (397 atoms): 352 to 1,038 s each on 16 vCPUs (AMD EPYC)."]}